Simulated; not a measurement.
{"material": "amorphous La₀.₉Lu₀.₁O₀.₉₁N₀.₃₉ on GaP", "family": "amorphous insulators on silicon, germanium and other cubic channels", "design": {"channel": "GaP", "host": "La", "guest": "Lu", "share": 0.1, "nitrogen": 0.3}, "what": "one cell of amorphous La₀.₉Lu₀.₁O₀.₉₁N₀.₃₉", "formula": "La36Lu4N16O36", "method": "Quenched from the melt with the learned potential PET-MAD, which also gave the vibrations, and relaxed with its cell in r²SCAN (our DFT code). The gap with vibrations is from one snapshot, so its difference from the gap at rest is noisy. A gap is at Γ. It passes over one filled level for every 20 anions, and up to as many empty ones that are spread over fewer than ten atoms. The optical permittivity is from r²SCAN in VASP.", "check_against_measurements": {"summary": "This method failed its check, against internal photoemission from one group on 12 channels and photoemission from seven groups on silicon. Between channels, a change in the insulator's conduction edge over the channel's valence edge was 0.68 eV off (root mean square), where 0.5 was allowed and predicting no change gives 0.70. A change of insulator was 0.69 eV off for electrons, against 0.64, and 0.87 for holes, against 0.92. Without silica, both were about twice as far off as predicting no change. Against internal photoemission, the conduction edges of insulators other than silica lay 0.5 eV too low on silicon, on average, and 0.5 eV too high on germanium. Barriers for holes were 0.7 eV too high on average, and Al₂O₃'s and HfO₂'s on silicon 0.9 to 2.3 eV too high. Nine of the alloy channels weren't compared, SiGe among them. The channel's gap, which the barrier for electrons subtracts, is unchecked, as are the density, the permittivity and the bonds.", "properties": {}}, "caveats": ["By our own rule, a cell is partly crystallised if its cations' strongest Bragg peak is over half a perfect crystal's. Glassy ones have 0.15 to 0.4 of it, and some lie between.", "The hybrid's gaps of these glasses can miss those of real films by about 2 eV either way. Silica's is 9.9 eV against a measured 8.9 (Afanas'ev and Stesmans, 2000)."], "quench_ps": 14.1, "partly_crystallised": false, "density_g_cm3": 6.285, "optical_permittivity_zz": 5.112, "gap_ev": {"r2scan": 2.188, "hse06": 2.927, "dielectric_dependent_pbe0": 3.261, "dielectric_dependent_pbe0_with_vibrations": 3.098}, "cations": {"La": {"anions_around": 5.583, "median_bond_angstrom": 2.488}, "Lu": {"anions_around": 5.5, "median_bond_angstrom": 2.226}}, "largest_force_left_ev_angstrom": 0.038, "structure_from_learned_potential": {"lattice_angstrom": [[12.059, 0.0, 0.0], [0.0, 12.059, 0.0], [0.0, 0.0, 12.059]], "sites_fractional": [["La", 0.5517, 0.4945, 0.6907], ["O", 0.6225, 0.6141, 0.8207], ["O", 0.0918, 0.2678, 0.1626], ["La", 0.812, 0.3473, 0.635], ["La", 0.7484, 0.7406, 0.722], ["O", 0.0206, 0.5087, 0.2543], ["La", 0.3229, 0.6281, 0.4635], ["N", 0.7761, 0.3788, 0.8256], ["O", 0.3135, 0.806, 0.8498], ["N", 0.8776, 0.5417, 0.0058], ["Lu", 0.5692, 0.9897, 0.8453], ["La", 0.3216, 0.9217, 0.2775], ["Lu", 0.7862, 0.6387, 0.1553], ["O", 0.9968, 0.3557, 0.7034], ["La", 0.8643, 0.3555, 0.2021], ["La", 0.4156, 0.3367, 0.4883], ["N", 0.2992, 0.7736, 0.5926], ["La", 0.2852, 0.9724, 0.7483], ["La", 0.1387, 0.8657, 0.4937], ["O", 0.9461, 0.2995, 0.9915], ["O", 0.4054, 0.059, 0.8828], ["La", 0.6799, 0.063, 0.5996], ["N", 0.6656, 0.1198, 0.7854], ["O", 0.9104, 0.7688, 0.1071], ["O", 0.0829, 0.5475, 0.845], ["N", 0.157, 0.6845, 0.079], ["O", 0.2158, 0.739, 0.3328], ["La", 0.6924, 0.5484, 0.4145], ["La", 0.9888, 0.6895, 0.9421], ["La", 0.764, 0.199, 0.9355], ["La", 0.4817, 0.2164, 0.755], ["La", 0.1931, 0.141, 0.5223], ["N", 0.2293, 0.0451, 0.1444], ["O", 0.8674, 0.1644, 0.2487], ["La", 0.6839, 0.488, 0.9519], ["O", 0.6463, 0.8378, 0.8561], ["O", 0.3568, 0.5297, 0.7802], ["La", 0.2301, 0.6576, 0.7416], ["La", 0.2727, 0.2604, 0.225], ["La", 0.1845, 0.3898, 0.7181], ["O", 0.4149, 0.2648, 0.0754], ["O", 0.501, 0.0009, 0.2443], ["N", 0.4736, 0.5523, 0.0506], ["La", 0.8119, 0.8737, 0.3908], ["O", 0.002, 0.8679, 0.3422], ["O", 0.6665, 0.7294, 0.0668], ["N", 0.3956, 0.8132, 0.0988], ["O", 0.5758, 0.303, 0.6062], ["O", 0.907, 0.0588, 0.9486], ["La", 0.45, 0.8776, 0.5301], ["La", 0.045, 0.7067, 0.2406], ["La", 0.7838, 0.8933, 0.0066], ["O", 0.1155, 0.9819, 0.6442], ["O", 0.27, 0.445, 0.1492], ["N", 0.2957, 0.9816, 0.4632], ["O", 0.1397, 0.0025, 0.8776], ["O", 0.5274, 0.3751, 0.8545], ["La", 0.9641, 0.994, 0.7723], ["La", 0.4991, 0.7197, 0.9413], ["La", 0.5788, 0.8141, 0.2224], ["La", 0.4358, 0.0787, 0.0684], ["Lu", 0.9428, 0.4202, 0.8671], ["O", 0.7366, 0.0668, 0.4114], ["N", 0.8922, 0.8247, 0.8268], ["N", 0.7394, 0.7101, 0.324], ["O", 0.1795, 0.3331, 0.9242], ["O", 0.4911, 0.5191, 0.4915], ["N", 0.1886, 0.5285, 0.5662], ["N", 0.7153, 0.4826, 0.226], ["O", 0.6924, 0.2739, 0.1075], ["N", 0.8849, 0.3558, 0.4306], ["La", 0.028, 0.0518, 0.2368], ["La", 0.5495, 0.39, 0.1775], ["La", 0.3306, 0.6357, 0.1699], ["La", 0.3684, 0.4188, 0.9537], ["N", 0.0434, 0.0969, 0.4094], ["O", 0.7454, 0.9325, 0.21], ["O", 0.488, 0.9934, 0.6789], ["O", 0.6282, 0.0332, 0.0166], ["N", 0.3134, 0.2477, 0.6495], ["O", 0.8514, 0.1479, 0.6091], ["La", 0.0965, 0.4546, 0.0754], ["La", 0.6772, 0.1049, 0.2305], ["O", 0.4516, 0.7715, 0.3638], ["La", 0.0673, 0.4283, 0.4288], ["Lu", 0.8852, 0.1739, 0.434], ["La", 0.092, 0.1711, 0.9854], ["La", 0.2249, 0.8667, 0.0122], ["O", 0.7233, 0.5488, 0.607], ["O", 0.4624, 0.2907, 0.3136], ["O", 0.2246, 0.3055, 0.4081], ["O", 0.7253, 0.8709, 0.5785]]}, "structure_after_r2scan": {"lattice_angstrom": [[11.198, 0.078, 0.155], [0.078, 12.143, 0.057], [0.155, 0.057, 12.633]], "sites_fractional": [["La", 0.5659, 0.4795, 0.6864], ["O", 0.6165, 0.606, 0.8172], ["O", 0.081, 0.2886, 0.1612], ["La", 0.8407, 0.3512, 0.639], ["La", 0.748, 0.7365, 0.7243], ["O", 0.9884, 0.5259, 0.2346], ["La", 0.3492, 0.6322, 0.4616], ["N", 0.787, 0.3791, 0.8186], ["O", 0.3041, 0.7995, 0.855], ["N", 0.8852, 0.526, 0.0098], ["Lu", 0.5846, 0.9867, 0.8408], ["La", 0.2958, 0.9312, 0.2864], ["Lu", 0.7881, 0.6265, 0.1541], ["O", 0.0228, 0.3387, 0.7139], ["La", 0.8564, 0.359, 0.165], ["La", 0.4438, 0.3023, 0.48], ["N", 0.3271, 0.7767, 0.5928], ["La", 0.2867, 0.9656, 0.7531], ["La", 0.1414, 0.8477, 0.5104], ["O", 0.9248, 0.2808, 0.9916], ["O", 0.4062, 0.0629, 0.8801], ["La", 0.7145, 0.0743, 0.604], ["N", 0.7458, 0.0658, 0.7896], ["O", 0.9159, 0.7713, 0.1005], ["O", 0.0875, 0.5522, 0.822], ["N", 0.1619, 0.6769, 0.0952], ["O", 0.2201, 0.7414, 0.3372], ["La", 0.7337, 0.5324, 0.4102], ["La", 0.9992, 0.6736, 0.9466], ["La", 0.758, 0.1906, 0.9376], ["La", 0.4727, 0.203, 0.7455], ["La", 0.1516, 0.1388, 0.5354], ["N", 0.1977, 0.0356, 0.1401], ["O", 0.847, 0.186, 0.2437], ["La", 0.6849, 0.4759, 0.9416], ["O", 0.6332, 0.8267, 0.8584], ["O", 0.356, 0.5146, 0.7495], ["La", 0.2307, 0.6621, 0.7304], ["La", 0.2383, 0.2427, 0.2635], ["La", 0.2005, 0.402, 0.6623], ["O", 0.3553, 0.2707, 0.0783], ["O", 0.4762, 0.0104, 0.2312], ["N", 0.4401, 0.5353, 0.0393], ["La", 0.7945, 0.8699, 0.3952], ["O", 0.9999, 0.8872, 0.3557], ["O", 0.659, 0.7256, 0.072], ["N", 0.3903, 0.8188, 0.1], ["O", 0.6053, 0.2705, 0.6097], ["O", 0.9138, 0.047, 0.9846], ["La", 0.4657, 0.8986, 0.5266], ["La", 0.0258, 0.7193, 0.2506], ["La", 0.7862, 0.8899, 0.0084], ["O", 0.1051, 0.9659, 0.6525], ["O", 0.2521, 0.4589, 0.248], ["N", 0.281, 0.9833, 0.4687], ["O", 0.1472, 0.0108, 0.8806], ["O", 0.5261, 0.3518, 0.8501], ["La", 0.9565, 0.9896, 0.794], ["La", 0.4914, 0.7133, 0.9444], ["La", 0.5724, 0.8328, 0.2096], ["La", 0.4207, 0.0909, 0.0605], ["Lu", 0.9742, 0.4063, 0.8721], ["O", 0.7268, 0.0862, 0.4159], ["N", 0.9003, 0.8102, 0.8377], ["N", 0.8013, 0.6974, 0.3209], ["O", 0.1535, 0.3477, 0.9312], ["O", 0.4934, 0.4859, 0.4989], ["N", 0.1764, 0.5638, 0.5446], ["N", 0.693, 0.484, 0.2244], ["O", 0.6614, 0.279, 0.0961], ["N", 0.8882, 0.3853, 0.4375], ["La", 0.994, 0.0439, 0.229], ["La", 0.5148, 0.3945, 0.1744], ["La", 0.3341, 0.6453, 0.1809], ["La", 0.3528, 0.4124, 0.9269], ["N", 0.0677, 0.1456, 0.3647], ["O", 0.7436, 0.947, 0.2199], ["O", 0.5058, 0.0094, 0.6816], ["O", 0.6206, 0.0346, 0.0057], ["N", 0.3171, 0.2353, 0.6423], ["O", 0.9003, 0.1623, 0.5758], ["La", 0.1251, 0.4671, 0.1025], ["La", 0.6498, 0.1234, 0.2487], ["O", 0.4752, 0.7912, 0.3701], ["La", 0.0847, 0.4579, 0.4007], ["Lu", 0.8884, 0.2077, 0.4112], ["La", 0.0997, 0.1731, 0.9975], ["La", 0.2099, 0.8667, 0.0182], ["O", 0.7324, 0.5572, 0.607], ["O", 0.4727, 0.2541, 0.305], ["O", 0.2277, 0.3164, 0.4467], ["O", 0.7188, 0.8695, 0.5761]]}, "run_times": ["r²SCAN and HSE06 on the channel's crystal in our DFT code (8 atoms): 15 s on 16 vCPUs (AMD EPYC).", "melt, quench and vibrations of the glass with PET-MAD, 6 runs (92 atoms): 1,698 to 2,398 s each on 4 vCPUs (AMD EPYC).", "r²SCAN relaxation of the glass in our DFT code, 6 runs (92 atoms): 297 to 1,045 s each on 16 vCPUs (AMD EPYC).", "levels of the glass in our DFT code, once with HSE06 and twice with dielectric-dependent PBE0, 6 runs (92 atoms): 598 to 1,269 s each on 16 vCPUs (AMD EPYC, Intel Xeon).", "melt and quench of the insulator on the channel with PET-MAD, 10 runs (209 atoms): 446 to 1,494 s each on 16 vCPUs (AMD EPYC, Intel Xeon).", "r²SCAN relaxation of the stack in our DFT code, 10 runs (209 atoms): 234 to 808 s each on 16 vCPUs (AMD EPYC, Intel Xeon)."]}